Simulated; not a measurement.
{"formula": "InTaSe2", "space_group": "P-6m2", "property": "shifts of the vibrations at Γ with pressure", "method": {"name": "harmonic modes at Γ, from force constants by perturbation theory in r²SCAN, in cells with 2% less and more volume, with the shape and atoms relaxed", "program": "The DFT code, with our own scripts for the modes and their slopes", "known_error": "In our only test on a metal, Sb, the slope was nearly twice the measured one, while in 14 insulators without moments, half of 62 measured slopes, all under 10 cm⁻¹ per GPa, were met within 0.4."}, "notes": ["A Grüneisen parameter is −d ln ν/d ln V, and a slope is that times the frequency over the bulk modulus, both at zero pressure and 0 K.", "Under 50 cm⁻¹ neither a Grüneisen parameter nor a slope counts as a value, since a small error in the forces can change them much.", "In our tests, two codes' Grüneisen parameters differed by up to 0.15 for lines above 170 cm⁻¹, and mostly by up to 0.4 for those from 90 to 150, and none under 90 was compared. For a line near 90 cm⁻¹ that pressure softens fast, they were −5.9 and −4.4.", "In our tests on 20 non-magnetic metals in r²SCAN, 1.5 times the k-points along each axis changed the highest line's Grüneisen parameter by 3% or less in 18, and by 10 and 14% in the other two.", "The k-points can move a metal's low modes far: in our tests a denser mesh raised one by half in one metal, and made a large imaginary one real in another.", "The values leave out spin–orbit coupling."], "caution": "Some of these results are doubtful; see the notes after them.", "values": {"highest_mode_slope_cm-1_per_GPa": 4.2, "highest_mode_gruneisen_parameter": 0.74, "least_gruneisen_parameter_of_modes_from_50_cm-1": 0.45, "modes": [{"frequency_cm-1": 16, "symmetry": "E′", "allowed_in": "Raman and infrared", "gruneisen_parameter": null, "slope_cm-1_per_GPa": null, "kinetic_energy_and_motion": "In 75%"}, {"frequency_cm-1": 75, "symmetry": "A2″", "allowed_in": "infrared", "gruneisen_parameter": 6.5, "slope_cm-1_per_GPa": 10.0, "kinetic_energy_and_motion": "In 75%, Ta 15%"}, {"frequency_cm-1": 153, "symmetry": "E″", "allowed_in": "Raman", "gruneisen_parameter": 0.5, "slope_cm-1_per_GPa": 1.6, "kinetic_energy_and_motion": "Se 100%"}, {"frequency_cm-1": 226, "symmetry": "E′", "allowed_in": "Raman and infrared", "gruneisen_parameter": 0.48, "slope_cm-1_per_GPa": 2.2, "kinetic_energy_and_motion": "Se 54%, Ta 46%; stretches Ta–Se"}, {"frequency_cm-1": 237, "symmetry": "A1′", "allowed_in": "Raman", "gruneisen_parameter": 0.45, "slope_cm-1_per_GPa": 2.2, "kinetic_energy_and_motion": "Se 100%; stretches Ta–Se"}, {"frequency_cm-1": 282, "symmetry": "A2″", "allowed_in": "infrared", "gruneisen_parameter": 0.74, "slope_cm-1_per_GPa": 4.2, "kinetic_energy_and_motion": "Se 55%, Ta 45%; stretches Ta–Se"}], "bulk_modulus_GPa": 49, "percent_change_of_axes_for_1_percent_of_volume": {"a": 0.28, "c": 0.44}}, "structure": {"cell": {"a": 3.435, "c": 9.345}, "sites": [["In", "1a", 0, 0, 0], ["Ta", "1d", "1/3", "2/3", 0.5], ["Se", "2g", 0, 0, 0.3225]], "relaxed_in": "r²SCAN", "starting_structure": "a calculated one from the Materials Project"}, "ground_state": {"method": "r²SCAN", "program": "dft", "energy_above_hull_meV_per_atom": 0, "magnetic_order": "none"}, "notes_on_the_results": {"notes": ["If it's really a metal, free electrons largely hide the infrared lines.", "The lowest frequency is too near zero to tell whether the crystal would distort, since for such a vibration a real one under 20 cm⁻¹ can't be told from an imaginary one.", "Its harmonic spectrum, by frozen waves, leaves it unsettled whether any mode is imaginary. The lowest came out at 3i cm⁻¹ at L."]}, "run_times": {"this_property": ["r²SCAN relaxation in a fixed cell, 7 runs (4 atoms, 2,527 k-points): from 5 s (1 step) to 14 s (3 steps) on 16 vCPUs, summing to 66 s.", "r²SCAN DFPT Γ-point phonons with their ground state, 3 runs (4 atoms, 2,527 k-points): 4.7 to 5.5 min each on 16 vCPUs, summing to 16 min.", "Together these used 4.4 vCPU-hours."]}}